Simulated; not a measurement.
{"formula": "NbHTeS", "space_group": "R3m", "property": "Bader charges", "method": {"name": "r²SCAN+rVV10, with Bader's analysis of the density", "program": "our DFT code", "known_error": "In our tests on over 100 crystals, our DFT code's and VASP's mean charges of an element differed by 0.01 e in the median, and by about 0.3 e at most, in perchlorates, where our DFT code's match a calculation with all the electrons."}, "notes": ["A Bader charge is not an oxidation state: in a salt it's usually smaller, and in an alloy it also counts how the atoms share the space.", "Our own script averages the atoms' charges, and gives any maximum of the density on a bond between two like atoms of a non-metal or metalloid to those atoms.", "The values leave out spin–orbit coupling.", "The remaining notes are on the crystal's structure and ground state.", "The gap in r²SCAN+rVV10 is typically 20 to 30% too narrow, by our tests.", "With spin–orbit coupling a gap in r²SCAN+rVV10 is usually too narrow, so it needn't be nearer the real one than the gap without."], "values": {"mean_charges_e": {"Nb": 1.66, "H": -0.45, "Te": -0.34, "S": -0.86}, "mean_basin_volumes_Å3": {"Nb": 12.1, "H": 4.6, "Te": 29.2, "S": 23.9}}, "structure": {"cell": {"a": 3.461, "c": 20.199}, "sites": [["Nb", "3a", 0, 0, 0], ["H", "3a", 0, 0, 0.3254], ["Te", "3a", 0, 0, 0.5667], ["S", "3a", 0, 0, 0.7432]], "relaxed_in": "r²SCAN+rVV10", "starting_structure": "a calculated one from the Open Quantum Materials Database"}, "ground_state": {"method": "r²SCAN+rVV10", "program": "our DFT code", "energy_above_hull_meV_per_atom": 4, "magnetic_order": "none"}, "run_times": {"this_property": ["Our DFT code, r²SCAN+rVV10 single point with Bader charges (4 atoms, 578 k-points): 12 s on 4 vCPUs (Intel Xeon)."]}}